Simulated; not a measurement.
{"formula": "KSrMoF6", "space_group": "P-31c", "property": "band gap", "method": {"name": "HSE06, without phonons or spin–orbit coupling", "program": "dft", "known_error": "In our one test on a magnet of a 4d or 5d metal HSE06's gap was about 2 eV wider than the measured one, and in 44 magnetic insulators of 3d metals it missed by 0.7 eV on average."}, "notes": ["Excitations within a partly filled d shell can absorb light far below this gap.", "An atomic sphere holds only a third to three quarters of a 4d or 5d ion's spin.", "The remaining notes are on the crystal's structure and ground state.", "The gap in r²SCAN+U may be too narrow, but a U on Mo or W can also open a gap in a crystal that is really a metal.", "r²SCAN+U can choose the wrong magnetic order, or give one to a crystal that really has none."], "caution": "The crystal's structure or ground state is in some doubt; see the notes after the results.", "values": {"band_gap_eV": 4.33, "gap_type": "direct", "valence_top_at": "Γ", "conduction_bottom_at": "Γ", "least_direct_gap_eV": 4.33, "sizes_of_the_largest_moments_within_atomic_spheres_μB": {"Mo": 1.76}}, "structure": {"cell": {"a": 6.181, "c": 9.786}, "sites": [["K", "2b", 0, 0, 0], ["Sr", "2c", "1/3", "2/3", 0.25], ["Mo", "2d", "2/3", "1/3", 0.25], ["F", "12i", 0.0425, 0.3854, 0.6396]], "relaxed_in": "r²SCAN+U (U = 2.7 eV on Mo)", "starting_structure": "a calculated one from the Alexandria database"}, "ground_state": {"method": "r²SCAN+U", "program": "dft", "energy_above_hull_meV_per_atom": 54, "band_gap_eV": 4.25, "magnetic_order": "ferromagnetic", "kind_of_order_is_decided_in_this_method": false}, "notes_on_the_results": {"notes": ["Both edges belong to the majority spin.", "The remaining notes are on the crystal's structure and ground state.", "The magnetic order is undecided, since the lowest states are too close to rank with confidence.", "The gap depends on the order: in r²SCAN+U and on the same k-points, another state, with opposed spins and no net moment, has a gap that is 0.11 eV wider."]}, "run_times": {"this_property": ["HSE06 single point with band energies (18 atoms, 18 k-points, bands at 2 k-points, spin-polarised): 69 s on 16 vCPUs (Intel Xeon).", "PBEsol+U single point (18 atoms, 12 k-points, spin-polarised): 10 s on 4 vCPUs (Intel Xeon).", "HSE06 single point (18 atoms, 18 k-points, spin-polarised): 27 s on 16 vCPUs (Intel Xeon).", "Together these used 26 vCPU-minutes."]}}